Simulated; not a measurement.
{"material": "amorphous Al₅₁La₃₆Zn₁₃ oxide", "family": "silicate glasses and oxynitrides", "design": {"base": "Al", "second": "La", "second_percent": 36, "third": "Zn", "third_percent": 13, "fourth": null, "fourth_percent": 0, "nitrogen": 0}, "nominal_atomic_percent": {"Al": 20.94, "La": 14.78, "O": 58.93, "Zn": 5.34}, "method": "One cell of this glass, which learned potentials quenched from the melt and DFT then relaxed. One cell's values scatter about the glass's. Springs kept the hot anions from pairing. So fast a quench leaves more disorder than a real glass has, and the composition may really crystallise or unmix. VASP then calculated the cells in r²SCAN+rVV10 at one k-point, without spin. A cell counts as relaxed if no force is over 0.15 eV/Å. A learned potential proposes how the ions follow a strain or a field, and directions in which it slides are pinned. That can leave one cell's modulus a fifth too high. The moduli are Voigt's averages, an upper bound. Neighbours are counted within 1.32 times the cation's usual distance to its three nearest anions, and their means are over the cations. The mean bond length averages each kind of bond's median. The formation energy is from the elements' crystals and molecules, whose runs had their own cutoff and k-meshes, with no correction. The electrons' responses are plain r²SCAN's. The spectrum is of independent electrons on a finer mesh, with the empty bands raised by HSE06's shift. Tauc's line is fitted where α is 30,000 to 200,000 per cm, and no gap is given where it ends well below the cells' lowest transitions. The index is at 633 nm, from ε∞ in a finite field, with that spectrum's dispersion.", "check_against_measurements": {"summary": "Against measurements on dense films and bulk glasses of oxides and oxynitrides, this method's mean error, and its root-mean-square error in a change, were: density 1% low and 5% (45 cases); Young's modulus 18% low and 21% (29 cases); index 1% high and 3% (34 cases); dielectric constant κ 3% low and 37% (76 cases); Tauc gap 13% low and 23% (31 cases, and 1 with no value). Over amorphous materials of all sorts, they were 1% high and 2% for 50 bond lengths, and 1% high and 13% for 53 coordination numbers. No formation energy or thermal conductivity was compared.", "properties": {"density": {"bar": "met", "least_change_taken_as_resolved": "12%"}, "Young's modulus": {"bar": "missed, with an error in a change of 21% (23% among films), against a bar of 11% and 64% for predicting no change", "least_change_taken_as_resolved": "26%"}, "refractive index": {"bar": "missed, with an error in a change of 4.1% among films, against a bar of 3.5% and 19% for predicting no change", "least_change_taken_as_resolved": "7%"}, "dielectric constant κ": {"bar": "missed, with an error in a change of 37% (45% among films), against a bar of 15% and 90% for predicting no change", "least_change_taken_as_resolved": "45%"}, "Tauc gap": {"bar": "missed, with an error in a change of 23%, against a bar of 9% and 39% for predicting no change", "least_change_taken_as_resolved": "26%"}, "mean bond length": {"bar": "missed, with an error in a change of 2.7% among films, against a bar of 2% and 22% for predicting no change", "least_change_taken_as_resolved": "4%"}, "mean coordination number": {"bar": "missed, with an error in a change of 13% (15% among films), against a bar of 10% and 69% for predicting no change", "least_change_taken_as_resolved": "17%"}}}, "known_limit": "In the comparison with measurements, five of nine films with much La or Zr had a calculated κ of 1.6 to 1.8 times the measured one, though two of LaLuO₃ had a third too little. So a rise in κ that comes from adding either may not be real.", "atoms_in_the_cell": {"Al": 21, "La": 15, "O": 59, "Zn": 5}, "density_g_per_cm3": 4.759, "youngs_modulus_gpa": 93.282, "mean_coordination": 5.195, "mean_bond_length_angstrom": 2.151, "formation_energy_ev_per_atom": -3.272, "static_dielectric_constant": 15.785, "refractive_index": 1.86, "tauc_gap_ev": 5.388, "bulk_modulus_gpa": 95.344, "shear_modulus_gpa": 34.886, "electronic_dielectric_constant": 3.381, "hse06_gap_between_levels_at_gamma_ev": 5.011, "failures": [], "structure_from_the_learned_potential": {"cubic_cell_side_angstrom": 11.106, "positions_angstrom": {"Al": [[10.048, 10.691, 2.192], [5.115, 5.938, 8.86], [7.411, 8.69, 5.066], [1.82, 8.453, 5.568], [5.229, 0.171, 8.911], [0.875, 10.437, 3.87], [9.333, 2.324, 0.457], [10.336, 7.268, 4.949], [10.404, 3.026, 6.911], [0.84, 3.915, 0.659], [2.268, 6.515, 10.43], [6.665, 8.557, 9.831], [3.57, 6.665, 3.484], [10.211, 4.128, 9.202], [0.948, 4.855, 3.553], [5.543, 5.984, 5.747], [8.122, 1.641, 8.812], [6.918, 0.684, 4.543], [8.374, 4.973, 5.547], [8.812, 8.219, 0.34], [7.469, 10.79, 7.118]], "La": [[6.038, 0.443, 1.012], [2.248, 0.863, 1.323], [0.505, 7.561, 1.782], [7.793, 5.147, 0.018], [5.868, 3.563, 3.242], [10.279, 10.66, 6.282], [5.219, 3.101, 7.153], [3.909, 11.005, 5.68], [10.086, 7.433, 8.264], [4.351, 3.545, 10.885], [2.251, 9.288, 9.018], [10.199, 10.541, 10.154], [9.504, 2.62, 3.48], [2.036, 1.863, 8.583], [2.109, 5.425, 7.025]], "O": [[3.992, 6.081, 10.268], [8.099, 0.774, 5.833], [4.521, 5.741, 7.188], [0.182, 8.704, 4.263], [0.65, 7.233, 6.215], [5.795, 10.243, 7.348], [10.589, 8.36, 10.866], [5.861, 10.076, 10.087], [3.565, 0.04, 8.218], [0.406, 3.655, 2.346], [8.538, 3.457, 1.469], [0.277, 1.633, 6.642], [1.344, 0.135, 10.189], [2.205, 5.801, 2.816], [6.713, 4.708, 6.092], [3.177, 1.992, 6.388], [1.153, 5.558, 0.236], [8.289, 9.276, 6.524], [9.372, 5.584, 9.425], [0.657, 10.076, 2.076], [4.042, 10.586, 1.517], [8.699, 7.883, 4.164], [6.131, 7.599, 5.643], [2.088, 2.858, 0.069], [6.505, 10.092, 4.427], [9.42, 3.565, 5.633], [8.881, 9.752, 1.291], [2.892, 8.06, 4.263], [6.534, 1.341, 8.148], [10.284, 0.129, 3.869], [3.137, 8.553, 6.895], [1.564, 10.245, 5.571], [8.173, 1.557, 10.539], [5.53, 1.671, 5.071], [2.368, 8.089, 0.154], [10.727, 6.045, 3.683], [0.073, 9.543, 8.204], [6.101, 4.573, 9.338], [0.342, 4.046, 7.969], [1.936, 0.835, 3.709], [8.41, 8.714, 9.688], [9.305, 6.319, 6.184], [7.991, 4.78, 3.808], [4.521, 7.429, 2.238], [3.352, 3.717, 8.55], [9.21, 2.927, 8.306], [10.207, 1.101, 1.301], [5.803, 7.546, 8.707], [6.897, 7.567, 0.197], [4.556, 5.482, 4.394], [1.572, 6.834, 8.858], [1.284, 4.057, 5.075], [7.419, 1.497, 3.068], [4.711, 2.229, 1.767], [8.829, 0.13, 8.269], [5.825, 4.822, 1.248], [9.21, 6.734, 1.247], [10.546, 3.337, 10.726], [4.838, 1.4, 10.194]], "Zn": [[3.652, 8.826, 1.374], [5.069, 8.422, 7.091], [5.261, 6.604, 0.769], [8.697, 6.323, 2.999], [1.736, 2.179, 5.099]]}}, "structure_relaxed_by_dft": {"cubic_cell_side_angstrom": 11.101, "positions_angstrom": {"Al": [[10.038, 10.705, 2.188], [5.094, 5.933, 8.874], [7.413, 8.65, 5.05], [1.788, 8.47, 5.533], [5.216, 0.179, 8.935], [0.892, 10.476, 3.852], [9.313, 2.319, 0.452], [10.314, 7.284, 4.938], [10.403, 3.01, 6.911], [0.82, 3.93, 0.652], [2.26, 6.514, 10.426], [6.647, 8.561, 9.839], [3.552, 6.643, 3.468], [10.199, 4.12, 9.189], [0.946, 4.867, 3.536], [5.526, 5.98, 5.746], [8.078, 1.631, 8.806], [6.94, 0.674, 4.562], [8.373, 4.96, 5.541], [8.796, 8.225, 0.336], [7.515, 10.667, 7.103]], "La": [[6.066, 0.421, 1.046], [2.323, 0.862, 1.297], [0.501, 7.57, 1.754], [7.803, 5.154, 0.021], [5.892, 3.554, 3.239], [10.308, 10.66, 6.258], [5.222, 3.11, 7.128], [3.934, 11.014, 5.664], [10.043, 7.434, 8.233], [4.382, 3.527, 10.876], [2.245, 9.281, 8.985], [10.195, 10.549, 10.155], [9.519, 2.625, 3.468], [2.08, 1.856, 8.594], [2.101, 5.445, 7.008]], "O": [[3.976, 6.05, 10.286], [8.11, 0.725, 5.865], [4.519, 5.747, 7.195], [0.125, 8.787, 4.354], [0.641, 7.228, 6.2], [5.836, 10.232, 7.393], [10.579, 8.382, 10.857], [5.874, 10.092, 10.115], [3.581, 0.021, 8.174], [0.366, 3.678, 2.337], [8.504, 3.446, 1.464], [0.295, 1.628, 6.633], [1.365, 0.126, 10.172], [2.219, 5.76, 2.767], [6.704, 4.707, 6.063], [3.193, 2.003, 6.379], [1.109, 5.579, 0.219], [8.343, 9.186, 6.509], [9.349, 5.575, 9.394], [0.652, 10.068, 2.079], [4.091, 10.56, 1.628], [8.687, 7.869, 4.122], [6.128, 7.586, 5.651], [2.099, 2.887, 0.095], [6.496, 10.08, 4.49], [9.412, 3.549, 5.636], [8.862, 9.773, 1.278], [2.781, 8.038, 4.169], [6.445, 1.426, 8.236], [10.297, 0.189, 3.851], [3.133, 8.536, 6.832], [1.606, 10.283, 5.544], [8.157, 1.538, 10.538], [5.563, 1.682, 5.069], [2.394, 8.092, 0.152], [10.746, 6.086, 3.661], [0.076, 9.55, 8.183], [6.121, 4.603, 9.363], [0.342, 4.044, 7.961], [1.942, 0.874, 3.666], [8.395, 8.689, 9.673], [9.292, 6.317, 6.159], [8.013, 4.757, 3.801], [4.55, 7.41, 2.265], [3.385, 3.722, 8.555], [9.217, 2.886, 8.307], [10.218, 1.102, 1.274], [5.73, 7.566, 8.743], [6.893, 7.571, 0.207], [4.523, 5.474, 4.411], [1.588, 6.841, 8.843], [1.279, 4.079, 5.065], [7.444, 1.453, 3.071], [4.758, 2.214, 1.774], [8.772, 0.099, 8.29], [5.828, 4.817, 1.26], [9.218, 6.745, 1.232], [10.528, 3.338, 10.719], [4.68, 1.327, 10.245]], "Zn": [[3.648, 8.812, 1.432], [5.058, 8.424, 7.094], [5.257, 6.592, 0.776], [8.696, 6.303, 2.975], [1.748, 2.197, 5.096]]}}, "run_times": ["melt and quench on the learned potential PET-MAD-S 1.6 (with VASP's single points, to correct its pressure), 6 runs (100 to 102 atoms): 4,861 to 9,520 s each on 4 vCPUs (AMD EPYC, Intel Xeon).", "r²SCAN+rVV10 relaxation in VASP, 6 runs (100 to 102 atoms): 621 to 2,802 s each on 16 vCPUs (AMD EPYC, Intel Xeon).", "r²SCAN response to a field in VASP, 4 runs (100 to 102 atoms): 1,791 to 4,669 s each on 16 vCPUs (AMD EPYC, Intel Xeon).", "r²SCAN+rVV10 force constants in VASP, 4 runs (100 to 102 atoms): 1,702 to 2,348 s each on 16 vCPUs (AMD EPYC, Intel Xeon).", "r²SCAN+rVV10 elastic constants in VASP, 5 runs (100 to 102 atoms): 2,816 to 4,461 s each on 16 vCPUs (AMD EPYC, Intel Xeon).", "HSE06 levels in VASP, 4 runs (100 to 102 atoms): 283 to 1,061 s each on 16 vCPUs (AMD EPYC, Intel Xeon).", "r²SCAN optical spectrum in VASP, 4 runs (100 to 102 atoms): 846 to 1,370 s each on 16 vCPUs (AMD EPYC, Intel Xeon).", "r²SCAN+rVV10 elastic constants in VASP, with no result: 3,131 s on 16 vCPUs (AMD EPYC)."]}